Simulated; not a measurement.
{"formula": "Cs3Na2I5", "space_group": "Immm", "property": "refractive index and optical absorption", "method": {"name": "r²SCAN+rVV10 by independent particles, moved to HSE06's gap, without excitons, local fields, phonons or spin–orbit coupling", "program": "dft", "known_error": "In our tests on 54 crystals with direct gaps over 1.2 eV, it missed the refractive index measured below the gap by 3% on average, while Abbe numbers were about a quarter too high, and absorption near the edge was often only half the measured."}, "notes": ["If p, d or f levels of I form a band edge, spin–orbit coupling mixes them, which can shrink the spread between polarisations.", "The onsets rest on HSE06's gap, which is too narrow in such halides, and leave out excitons, which lower a real edge and so take back part of that error. In our tests on five, that gap lay from 1.5 eV under the measured edge of absorption to 0.3 above it.", "The remaining notes are on the crystal's structure and ground state.", "The gap of a halide in r²SCAN+rVV10 is typically 25 to 35% too narrow, by our tests.", "With spin–orbit coupling a gap in r²SCAN+rVV10 is usually too narrow, so it needn't be nearer the real one than the gap without."], "caution": "Some of these results are doubtful; see the notes after them.", "structure": {"cell": {"a": 4.668, "b": 6.363, "c": 29.226}, "sites": [["Cs", "2a", 0, 0, 0], ["Cs", "4j", 0.5, 0, 0.3901], ["Na", "4j", 0.5, 0, 0.2139], ["I", "2c", 0.5, 0.5, 0], ["I", "4i", 0, 0, 0.2838], ["I", "4j", 0.5, 0, 0.1085]], "relaxed_in": "r²SCAN+rVV10", "starting_structure": "a calculated one, made by putting other elements into a structure from the Materials Project or the Crystallography Open Database and relaxing it with the learned potential PET-OMat"}, "values": {"refractive_index_at_long_wavelengths": 1.8, "electronic_permittivity": 3.24, "refractive_index_at_589_nm": 1.84, "refractive_index_at_589_nm_by_polarisation": {"along a": 1.84, "along b": 1.85, "along c": 1.85}, "birefringence_at_long_wavelengths": 0.009, "birefringence_at_589_nm": 0.01, "abbe_number": 26, "onset_of_direct_absorption_at_1_per_μm_eV": 4.86, "onset_above_band_gap_eV": 0.12, "onset_of_direct_absorption_at_10_per_μm_eV": 5.48, "direct_absorption_at_589_nm_per_μm": 0, "efficiency_of_an_ideal_solar_cell_0.5_μm_thick_by_direct_absorption_percent": 0.0}, "ground_state": {"method": "r²SCAN+rVV10", "program": "dft", "energy_above_hull_meV_per_atom": 23, "magnetic_order": "none"}, "notes_on_the_results": {"notes": ["Every transition is moved up by 0.44 eV, which makes the least direct gap 4.74 eV, as in HSE06. That is also its band gap.", "The transition across r²SCAN+rVV10's least direct gap, at Γ, is allowed: its Kane energy 2|p|²/m is 2.36 eV, as a mean over polarisations (0.06 along a, 7.0 along b and 0.00 along c). That is summed over the 2 transitions within about 0.03 eV of the lowest. Another strong transition lies only 0.15 eV higher, and isn't counted.", "Some polarisation reaches 1 per μm at 4.76 eV, and at 4.92 eV all of them do, a spread of 0.16 eV. By axis, it is first reached at 4.89 eV along a, 4.76 eV along b and 4.92 eV along c.", "Up to 12 eV, the mean ε₂, smoothed by 0.1 eV, has peaks of 5.7 at 6.7 eV and 5.2 at 8.4 eV.", "Spin–orbit coupling, which is left out, narrows the least direct gap by 0.31 eV, and may move the onsets by as much."]}, "run_times": {"this_property": ["HSE06 single point with band energies (10 atoms, 15 k-points, bands at 5 k-points): 20 s on 16 vCPUs (Intel Xeon).", "r²SCAN+rVV10 single point with independent-particle optics (10 atoms, 48 k-points, 24-point k-mesh for the optics, 137 bands, k·p interpolation between the k-points): 87 s on 4 vCPUs (Intel Xeon).", "r²SCAN+rVV10 single point with independent-particle optics (10 atoms, 48 k-points, 1 k-point for the optics, 33 empty bands): 50 s on 4 vCPUs (Intel Xeon).", "Together these used 14 vCPU-minutes."]}}